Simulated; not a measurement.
{"material": "amorphous SiO₂/largely crystalline HfO₂ with an oxide layer of Ca", "family": "dipole layers between amorphous silica and largely crystalline hafnia", "design": {"dopant": "Ca", "codopant": null, "share": 50}, "added_cations_1e14_per_cm2": {"Ca": 7.26}, "method": "Learned potentials made this structure. NEP89 quenched the two films, and PET-MAD relaxed them, and then, with every mass set to 25 u, melted the middle of the stack at 5000 K, held it at 3200 K for 4.5 ps, cooled it to 1400 K in 9 ps and then to 100 K, and relaxed it. r²SCAN at 500 eV (PAW, Γ point, dipole correction) then relaxed it for up to 12 steps, towards 0.12 eV/Å. Atoms tagged 0 stayed where the potentials put them, and those tagged 2 moved as one body. The undoped stacks' and crystalline oxides' values were calculated beforehand in the DFT code, with the same PAW files. A threshold shift is the vacuum step of a blank, which is the same stack with a layer of HfO₂, less this stack's.", "check_against_measurements": "This method missed its check: for six elements, differences between mean shifts were 0.32 V off, where 0.25 was allowed and predicting no change gives 0.44. That supports a large change's direction, and not its size. The other quantities are unchecked. No measured shift was compared for Ca.", "limits": "There is no silicon channel, gate metal or fixed charge, and the layer was put at the interface by hand. The potentials have no explicit long-range electrostatics. PET-MAD's energies favour large dipoles more than r²SCAN's do, so it probably exaggerates differences between layers. The slab's free faces can set its gap. The melt's height is fixed by an assumed volume for each oxide, which the added thickness mostly repeats.", "note": "This is one small glass. Its step scatters from glass to glass by 0.6 to 1.2 V, depending on the layer, so only the mean of many is a prediction. A state's shares are as the DFT code divides it among the atoms, and another division would give other shares.", "zero_of_the_shifts": "The blank only adds HfO₂ to HfO₂, which should shift nothing, yet its vacuum step lies 0.26 ± 0.05 V from that of the stack with no layer, for an unknown cause. So the zero of these shifts is unsure by about that much, and those from the blank were mostly more negative than the measured ones.", "threshold_shift_of_all_cells_V": {"mean": -0.842, "standard_error": 0.079, "cells": 128, "mean_from_the_stack_with_no_layer": -0.578}, "r2SCAN": {"vacuum_step_hafnia_less_silica_eV": -1.591, "slab_gap_eV": 4.026, "highest_filled_state_shares": {"O": 0.94, "Si": 0.04, "Hf": 0.0, "Ca": 0.02}, "lowest_empty_state_shares": {"O": 0.5, "Si": 0.01, "Hf": 0.39, "Ca": 0.1}, "threshold_shift_V": 0.615, "largest_force_left_eV_per_angstrom": 0.049, "dopants": {"Ca": {"effective_coordination_number": 4.44, "oxygen_bond_angstrom": 2.357, "share_of_its_oxygens_on_Si": 0.53, "share_of_its_oxygens_on_Hf": 0.53}}, "Si_O_Si_bridges": 40, "oxygens_on_one_Si": 16, "O_O_bonds": 0}, "structure_from_the_learned_potentials": {"cell_angstrom": [10.5, 10.5, 29.0], "elements": "O O O O O O Si O Si Si Si O O O O O Si Si Si O O O O O O Si Si Si O O O Si O O O O Si O O O O Si O O O O Si Si O O Si Si O O Si O O O O O Si Si Si Si O O O Si O O O Si O O Hf O O Hf O Hf O O O Hf O Hf O O O O Hf O Hf Hf Hf Hf O O O O O O Hf O O O Hf O Hf O O O O Hf O O Hf Hf O O O Hf O O Hf O Hf O O O Hf Hf O O O Hf Hf O O O O Hf O O O O Ca O O Ca O O Ca Ca O Ca Ca Ca O Ca", "tags": "1011100110110100010100100110001000010111100100001000111100111110010101012111221222212211122121112112112221111211222212122112211221112212211122211111111111111111", "positions_angstrom": [[7.834, 2.756, 9.774], [5.072, 6.774, 6.592], [4.39, 6.977, 10.054], [8.002, 4.437, 11.82], [4.684, 5.104, 15.387], [7.881, 7.636, 6.255], [1.552, 8.604, 6.597], [5.938, 8.844, 10.698], [3.21, 5.84, 9.795], [4.148, 9.952, 6.43], [7.117, 0.719, 13.066], [3.567, 6.93, 13.96], [2.979, 3.093, 6.499], [1.535, 8.672, 13.296], [3.766, 5.393, 8.322], [9.77, 1.144, 8.686], [4.413, 2.364, 6.731], [4.879, 9.887, 11.342], [8.202, 1.289, 9.09], [3.407, 4.624, 10.862], [1.189, 4.68, 8.081], [5.832, 3.13, 6.423], [2.764, 1.365, 15.042], [2.469, 7.542, 7.462], [9.342, 5.638, 5.534], [10.282, 6.834, 17.257], [3.088, 8.445, 13.487], [9.357, 4.074, 5.98], [6.7, 7.83, 8.446], [0.802, 9.751, 7.461], [1.61, 6.286, 9.821], [0.252, 5.694, 8.942], [4.373, 0.968, 5.882], [9.897, 6.681, 7.941], [2.63, 5.498, 5.999], [7.0, 6.315, 10.371], [3.447, 0.871, 8.884], [7.821, 1.939, 12.189], [0.533, 9.958, 10.124], [5.634, 3.188, 11.286], [8.95, 6.949, 11.983], [7.42, 2.819, 6.702], [1.883, 1.278, 8.7], [5.124, 5.185, 12.796], [0.444, 3.66, 5.892], [4.423, 2.023, 8.319], [1.805, 4.212, 6.624], [0.62, 0.262, 8.7], [8.217, 10.068, 13.234], [3.784, 10.035, 8.022], [9.432, 7.019, 6.401], [6.34, 7.835, 6.869], [3.717, 8.99, 12.035], [9.622, 5.274, 10.01], [5.95, 7.446, 9.867], [0.022, 5.983, 15.884], [8.34, 2.939, 5.294], [7.462, 1.465, 7.636], [3.895, 0.402, 10.42], [3.566, 3.048, 13.011], [4.409, 4.009, 11.984], [8.425, 5.807, 11.005], [5.043, 6.102, 14.162], [3.541, 6.37, 7.047], [8.438, 3.956, 7.378], [7.797, 0.083, 10.008], [2.795, 9.296, 5.724], [7.254, 3.107, 11.215], [5.598, 9.187, 6.304], [1.13, 1.934, 13.012], [0.24, 7.899, 5.858], [2.318, 2.518, 13.933], [7.727, 3.296, 21.688], [1.772, 3.588, 15.073], [2.351, 6.972, 19.574], [0.983, 6.419, 18.256], [7.726, 10.297, 21.688], [3.888, 1.542, 22.185], [8.536, 4.218, 14.911], [1.223, 6.791, 23.28], [7.771, 1.544, 23.645], [10.255, 6.793, 21.886], [10.254, 3.293, 21.888], [4.867, 1.846, 18.507], [2.518, 5.042, 23.656], [1.223, 3.291, 23.28], [0.897, 0.696, 18.479], [6.962, 1.491, 14.478], [9.057, 4.968, 20.082], [7.77, 5.043, 23.643], [6.478, 3.29, 23.274], [3.719, 8.452, 19.986], [9.14, 5.042, 22.172], [9.524, 4.069, 16.583], [4.932, 5.239, 18.63], [7.04, 10.232, 19.722], [0.077, 1.542, 23.701], [3.505, 5.224, 20.045], [10.042, 2.094, 15.942], [5.331, 1.541, 23.706], [6.25, 6.61, 17.94], [5.587, 1.304, 16.672], [1.224, 10.29, 23.281], [0.076, 5.043, 23.702], [2.477, 6.795, 21.699], [4.73, 3.622, 17.637], [7.958, 3.268, 19.611], [7.961, 3.442, 17.596], [4.108, 10.474, 16.097], [10.253, 10.291, 21.889], [3.107, 1.222, 17.567], [3.449, 1.546, 20.032], [5.001, 10.291, 21.893], [6.477, 6.79, 23.274], [2.518, 1.545, 23.657], [5.33, 8.54, 23.705], [5.038, 8.297, 18.102], [9.141, 1.542, 22.173], [0.861, 3.583, 17.721], [2.476, 3.296, 21.697], [7.728, 6.795, 21.687], [7.723, 6.605, 19.461], [5.118, 10.292, 18.907], [2.518, 8.544, 23.654], [3.89, 8.541, 22.183], [8.974, 8.524, 20.007], [10.079, 9.633, 18.702], [5.33, 5.041, 23.705], [7.77, 8.543, 23.642], [3.203, 9.248, 17.461], [2.733, 10.237, 19.231], [1.413, 2.046, 16.645], [0.076, 8.54, 23.702], [5.002, 3.291, 21.893], [8.227, 10.373, 18.163], [6.478, 10.29, 23.275], [9.141, 8.541, 22.172], [1.25, 8.798, 19.558], [9.256, 1.782, 20.073], [6.504, 1.795, 19.689], [5.002, 6.79, 21.891], [3.888, 5.041, 22.184], [2.476, 10.298, 21.698], [6.522, 4.907, 19.8], [10.13, 8.449, 17.114], [5.692, 9.156, 16.472], [8.487, 6.409, 14.132], [3.637, 6.691, 17.929], [6.397, 6.903, 14.284], [1.043, 2.763, 19.888], [6.467, 8.315, 19.657], [8.887, 6.174, 17.769], [6.243, 3.35, 15.701], [2.502, 5.647, 15.87], [3.814, 9.444, 14.504], [7.476, 10.436, 16.012], [8.963, 9.192, 11.202], [1.731, 10.433, 11.885], [5.686, 0.312, 12.387], [9.478, 2.466, 13.729]]}, "structure_after_r2SCAN": {"cell_angstrom": [10.5, 10.5, 29.0], "elements": "O O O O O O Si O Si Si Si O O O O O Si Si Si O O O O O O Si Si Si O O O Si O O O O Si O O O O Si O O O O Si Si O O Si Si O O Si O O O O O Si Si Si Si O O O Si O O O Si O O Hf O O Hf O Hf O O O Hf O Hf O O O O Hf O Hf Hf Hf Hf O O O O O O Hf O O O Hf O Hf O O O O Hf O O Hf Hf O O O Hf O O Hf O Hf O O O Hf Hf O O O Hf Hf O O O O Hf O O O O Ca O O Ca O O Ca Ca O Ca Ca Ca O Ca", "tags": "1011100110110100010100100110001000010111100100001000111100111110010101012111221222212211122121112112112221111211222212122112211221112212211122211111111111111111", "positions_angstrom": [[7.802, 2.756, 9.771], [5.072, 6.774, 6.592], [4.39, 7.013, 10.035], [8.074, 4.468, 11.829], [4.645, 5.334, 15.346], [7.881, 7.636, 6.255], [1.552, 8.604, 6.597], [5.917, 8.895, 10.698], [3.215, 5.871, 9.786], [4.148, 9.952, 6.43], [7.139, 0.834, 13.097], [3.525, 7.232, 14.063], [2.979, 3.093, 6.499], [1.559, 9.061, 13.404], [3.766, 5.393, 8.322], [9.77, 1.144, 8.686], [4.413, 2.364, 6.731], [4.908, 9.977, 11.355], [8.202, 1.289, 9.09], [3.425, 4.647, 10.835], [1.189, 4.68, 8.081], [5.832, 3.13, 6.423], [2.66, 1.644, 15.072], [2.469, 7.542, 7.462], [9.342, 5.638, 5.534], [10.29, 7.264, 17.329], [3.103, 8.763, 13.587], [9.357, 4.074, 5.98], [6.7, 7.83, 8.446], [0.802, 9.751, 7.461], [1.612, 6.297, 9.806], [0.252, 5.694, 8.942], [4.373, 0.968, 5.882], [9.897, 6.681, 7.941], [2.63, 5.498, 5.999], [7.011, 6.378, 10.429], [3.447, 0.871, 8.884], [7.922, 1.981, 12.18], [0.556, 10.006, 10.151], [5.694, 3.324, 11.403], [8.971, 7.027, 12.016], [7.42, 2.819, 6.702], [1.883, 1.278, 8.7], [5.008, 5.452, 12.754], [0.444, 3.66, 5.892], [4.423, 2.023, 8.319], [1.805, 4.212, 6.624], [0.62, 0.262, 8.7], [8.164, 10.127, 13.346], [3.784, 10.035, 8.022], [9.432, 7.019, 6.401], [6.34, 7.835, 6.869], [3.739, 9.145, 12.099], [9.626, 5.336, 10.035], [5.952, 7.489, 9.882], [0.031, 6.367, 15.98], [8.34, 2.939, 5.294], [7.462, 1.465, 7.636], [3.91, 0.466, 10.418], [3.6, 3.208, 13.055], [4.428, 4.159, 12.014], [8.445, 5.875, 11.046], [4.975, 6.352, 14.134], [3.541, 6.37, 7.047], [8.438, 3.956, 7.378], [7.816, 0.084, 10.015], [2.795, 9.296, 5.724], [7.296, 3.149, 11.229], [5.598, 9.187, 6.304], [1.106, 2.218, 12.985], [0.24, 7.899, 5.858], [2.279, 2.791, 13.93], [7.731, 3.801, 21.738], [1.737, 3.911, 15.012], [2.363, 7.453, 19.624], [0.953, 6.846, 18.373], [7.731, 10.802, 21.739], [3.893, 2.047, 22.236], [8.542, 4.63, 14.907], [1.227, 7.296, 23.331], [7.775, 2.049, 23.696], [10.259, 7.298, 21.937], [10.258, 3.798, 21.939], [4.882, 2.31, 18.519], [2.522, 5.547, 23.707], [1.228, 3.796, 23.331], [0.896, 1.148, 18.457], [6.929, 1.724, 14.435], [9.074, 5.461, 20.13], [7.774, 5.549, 23.694], [6.482, 3.796, 23.326], [3.731, 8.944, 20.032], [9.145, 5.548, 22.223], [9.558, 4.452, 16.563], [4.949, 5.707, 18.72], [7.056, 10.73, 19.768], [0.081, 2.047, 23.752], [3.496, 5.698, 20.108], [10.002, 2.489, 15.933], [5.335, 2.046, 23.757], [6.25, 7.079, 18.015], [5.6, 1.752, 16.69], [1.228, 10.796, 23.332], [0.081, 5.548, 23.753], [2.481, 7.3, 21.75], [4.822, 4.108, 17.699], [7.963, 3.768, 19.655], [8.012, 3.919, 17.638], [4.133, 10.889, 16.109], [10.257, 10.796, 21.94], [3.138, 1.691, 17.58], [3.448, 2.044, 20.059], [5.006, 10.797, 21.944], [6.482, 7.296, 23.325], [2.522, 2.05, 23.708], [5.334, 9.046, 23.756], [5.056, 8.762, 18.165], [9.145, 2.047, 22.224], [0.914, 3.996, 17.66], [2.48, 3.801, 21.748], [7.732, 7.301, 21.738], [7.729, 7.105, 19.521], [5.137, 10.774, 18.946], [2.522, 9.049, 23.705], [3.894, 9.046, 22.234], [8.996, 9.016, 20.06], [10.102, 10.067, 18.725], [5.335, 5.547, 23.756], [7.774, 9.048, 23.693], [3.23, 9.719, 17.504], [2.755, 10.721, 19.266], [1.376, 2.371, 16.666], [0.08, 9.046, 23.753], [5.006, 3.797, 21.944], [8.252, 10.835, 18.213], [6.482, 10.796, 23.326], [9.145, 9.047, 22.223], [1.274, 9.283, 19.599], [9.282, 2.303, 20.118], [6.517, 2.284, 19.719], [5.006, 7.296, 21.942], [3.893, 5.546, 22.235], [2.48, 10.803, 21.749], [6.538, 5.4, 19.881], [10.201, 8.887, 17.142], [5.728, 9.599, 16.534], [8.45, 6.867, 14.205], [3.642, 7.15, 17.994], [6.332, 7.148, 14.239], [1.07, 3.302, 19.908], [6.481, 8.812, 19.717], [8.853, 6.725, 17.829], [6.279, 3.726, 15.696], [2.503, 5.902, 15.925], [3.889, 9.78, 14.542], [7.52, 10.83, 16.067], [9.011, 9.29, 11.28], [1.766, 10.689, 11.881], [5.741, 0.437, 12.343], [9.476, 2.91, 13.665]]}, "run_times": ["melt and quench of 2 cells with the learned potential PET-MAD, 64 runs (160 atoms): 2,224 to 5,007 s each on 4 vCPUs (AMD EPYC, Intel Xeon).", "r²SCAN relaxation, 128 runs (160 atoms): 94 to 841 s each on 16 vCPUs (AMD EPYC, Intel Xeon).", "HSE06 single point, 4 runs (160 atoms): 440 to 697 s each on 16 vCPUs (AMD EPYC, Intel Xeon)."]}